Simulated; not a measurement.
{"formula": "ZnInAlS4", "space_group": "I-4", "property": "piezoelectric response", "method": {"name": "r²SCAN, from the Berry phases and stresses of strained cells, the Born charges and the vibrations at Γ, at 0 K", "program": "dft", "known_error": "In our tests of r²SCAN on three crystals like wurtzite, d₃₃ was 2 to 20% from the measured one, and a soft crystal's coefficients, or those whose electrons' and atoms' parts largely cancel, can be much further off."}, "notes": ["The coefficients are the independent ones of one domain, in Voigt's notation, with x along a and y in the plane of a and b. e is for a held strain, and d for a free crystal. Both change sign in the inverted crystal.", "The remaining notes are on the crystal's structure and ground state.", "The gap in r²SCAN is typically 20 to 30% too narrow, by our tests."], "values": {"largest_longitudinal_e_C_per_m2": 0.27, "largest_longitudinal_d_pC_per_N": 3.7, "largest_shear_d_pC_per_N": 6.7, "size_of_hydrostatic_d_pC_per_N": 0.0, "largest_longitudinal_g_mV_m_per_N": 49.3, "largest_thickness_coupling_k2_percent": 1.0, "largest_shear_thickness_coupling_k2_percent": 2.0, "largest_clamped_film_e31f_C_per_m2": 0.24, "largest_harvesting_figure_GPa": 0.73, "e_C_per_m2": {"e14": 0.22, "e15": 0.06, "e31": 0.03, "e36": 0.23}, "d_pC_per_N": {"d14": 6.5, "d15": 1.7, "d31": 1.5, "d36": 5.3}, "elastic_constants_GPa": {"C11": 67.3, "C12": 41.4, "C13": 32.6, "C33": 64.2, "C44": 34.3, "C66": 44.0, "C16": -2.0}}, "structure": {"cell": {"a": 5.389, "c": 10.817}, "sites": [["Zn", "2a", 0, 0, 0], ["In", "2c", 0, 0.5, 0.25], ["Al", "2d", 0, 0.5, 0.75], ["S", "8g", 0.2275, 0.2624, 0.6196]], "relaxed_in": "r²SCAN", "starting_structure": "a calculated one from the Alexandria database"}, "ground_state": {"method": "r²SCAN", "program": "dft", "energy_above_hull_meV_per_atom": 9, "magnetic_order": "none"}, "notes_on_the_results": {"notes": ["The longitudinal e is largest in size along (x, y, z) = (0.64, 0.51, 0.58), at +0.27 C/m². Of that, −0.60 comes from the electrons with the atoms held, and +0.87 from the atoms' shifts.", "A plate's most nearly longitudinal thickness vibration has a coupling k² of up to 1.0%, with the plate's normal along (x, y, z) = (0.64, 0.46, 0.61). Along it, the static permittivity with the cell held is 8.4, and the stiffness against stretching is 93 GPa. A shear thickness vibration's k² is up to 2.0%, with the normal along (x, y, z) = (0.79, 0.61, 0.00). Its motion is along (x, y, z) = (0.00, 0.00, 1.00), with an e of 0.23 C/m² in size and a stiffness at zero field of 34.3 GPa. The static permittivity along that normal is 8.5.", "In a film that its substrate holds in the plane, the transverse coefficient e₃₁,f, which is the charge on its faces for a stretch in the plane, is up to 0.24 C/m² in size, with the film's normal along (x, y, z) = (0.10, 0.99, 0.11). With that normal, e₃₁,f is +0.24 C/m² for a stretch along (x, y, z) = (0.70, −0.14, 0.70), against −0.22 for one across that. Of the +0.24, −0.53 comes from the electrons with the atoms held, and +0.77 from the atoms' shifts. The harvesting figure e₃₁,f²/ε is up to 0.73 GPa, with the normal along (x, y, z) = (0.10, 0.99, 0.10), where the film's relative permittivity is 8.5.", "In size, the largest longitudinal d is 3.7 pC/N, along (x, y, z) = (0.67, 0.47, 0.58). The largest voltage coefficient g of a plate with electrodes on its faces, which is d over the free crystal's permittivity, both along its normal, is 49.3 mV m/N, along (x, y, z) = (0.66, 0.47, 0.58). The largest shear coefficient of any cut is 6.7 pC/N in size, with the field along (x, y, z) = (0.13, 0.99, 0.00), and the shear in the plane normal to the field. The crystal isn't polar, so an equal pressure on all sides gives no polarisation."]}, "run_times": {"this_property": ["r²SCAN DFPT Γ-point phonons, permittivity and Born charges with their ground state (7 atoms, 5×5×5 k-mesh, further k-points of its own for the field's response): 27 s on 16 vCPUs (Intel Xeon).", "r²SCAN single point with Berry-phase polarisation, 5 runs (7 atoms, 5×5×5 k-mesh): 12 to 20 s each on 4 vCPUs (Intel Xeon), summing to 83 s.", "Together these used 13 vCPU-minutes."]}}